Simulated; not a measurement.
{"material": "Na(110) on HfSi₂(101) (C49 structure)", "family": "metal films on ceramics with which they would react", "design": {"metal": "Na(110)", "substrate": "HfSi2(101)"}, "interface": "Na(110) on HfSi₂(101) (C49 structure)", "metal_structure": "bcc", "model": "A clean film on a clean face, at 0 K. It is strained to a common cell with at least six of its atoms to a layer, and never to a smaller one or a multiple of that, even where the two lattices match, so it usually meets the face at many different sites. The work of adhesion is the work to part them, or twice the metal's surface energy if that is less. The contact angle follows from it by the Young–Dupré equation.", "method": "r²SCAN+rVV10 with PAW at 450 eV, in the DFT code. The learned potential PET-MAD searched for the face's reconstruction and the film's placing, and DFT relaxed the lowest that it found, with the ceramic's lower half held and the film's outer layers rigid. There is no dipole correction. Each material's crystal and surface energy, and an insulator's band edges, were calculated once beforehand, and aren't among this design's timed runs.", "check_against_measurements": {"summary": "This method failed its check. On 45 pairs that would react, changes in the work of adhesion were 1.3 J/m² from those of liquid drops, mostly read at second hand, where 0.45 was allowed and predicting none gives 0.94. Under half of the large changes had the right sign. The drops' works were divided by 0.78, for temperature. A real drop lies on the products of its reaction, while this film lies on the unreacted crystal. The angle was not scored, and the height and any barrier are unchecked.", "properties": {}}, "caution": "Some of these results are doubtful; see the notes after them.", "work_of_adhesion_J_per_m2": 0.53, "work_to_part_J_per_m2": 1.16, "work_to_part_before_sides_relax_J_per_m2": 1.36, "work_to_part_by_PET_MAD_J_per_m2": 0.95, "given_back_as_sides_relax_J_per_m2": {"film": 0.16, "ceramic": 0.04}, "contact_angle_degrees": 0, "metal_surface_energy_J_per_m2": 0.26, "ceramic_surface_energy_mean_of_both_faces_J_per_m2": 1.95, "first_layer_above_highest_ceramic_atom_angstrom": 1.92, "first_layer_to_nearest_ceramic_atom": {"Na–Hf": {"least_angstrom": 3.24, "mean_angstrom": 3.52, "film_atoms": 12, "film_atoms_near_the_least": 8, "near_means_within_angstrom": 0.35}, "Na–Si": {"least_angstrom": 2.83, "mean_angstrom": 2.98, "film_atoms": 12, "film_atoms_near_the_least": 11, "near_means_within_angstrom": 0.35}}, "in_the_top_angstrom_of_a_cell_of_the_bare_face": "4 Si and 2 Hf", "area_angstrom2": 149.7, "film_principal_strains": [-0.0004, -0.0037], "angle_as_laid_between_film_shortest_in_plane_bond_and_face_shortest_repeat_degrees": 19.4, "k_mesh": [3, 2, 1], "crystals": ["HfSi₂ is indexed in Cmcm, with a = 3.652 Å, b = 14.527 Å, c = 3.636 Å, as DFT relaxed it. It started from the Crystallography Open Database's entry 1538646, which PET-MAD relaxed first."], "structure_relaxed_by_PET_MAD": {"cell_angstrom": [[10.306, 0.0, 0.0], [0.0, 14.527, 0.0], [0.0, 0.0, 30.24]], "elements": ["Hf", "Hf", "Hf", "Hf", "Si", "Si", "Si", "Si", "Si", "Si", "Si", "Si", "Hf", "Hf", "Si", "Si", "Si", "Si", "Hf", "Hf", "Si", "Si", "Si", "Si", "Hf", "Hf", "Hf", "Hf", "Si", "Si", "Si", "Si", "Si", "Si", "Si", "Si", "Hf", "Hf", "Hf", "Hf", "Si", "Si", "Si", "Si", "Si", "Si", "Si", "Si", "Hf", "Hf", "Hf", "Hf", "Si", "Si", "Si", "Si", "Si", "Si", "Si", "Si", "Hf", "Hf", "Hf", "Hf", "Si", "Si", "Si", "Si", "Si", "Si", "Si", "Si", "Hf", "Hf", "Si", "Si", "Si", "Si", "Hf", "Hf", "Si", "Si", "Si", "Si", "Na", "Na", "Na", "Na", "Na", "Na", "Na", "Na", "Na", "Na", "Na", "Na", "Na", "Na", "Na", "Na", "Na", "Na", "Na", "Na", "Na", "Na", "Na", "Na", "Na", "Na", "Na", "Na", "Na", "Na", "Na", "Na", "Na", "Na", "Na", "Na", "Na", "Na", "Na", "Na", "Na", "Na", "Na", "Na", "Na", "Na", "Na", "Na"], "positions_angstrom": [[0.655, 8.735, 5.807], [5.808, 8.735, 5.807], [3.231, 13.056, 5.807], [8.384, 13.056, 5.807], [0.662, 13.846, 5.5], [5.815, 13.846, 5.5], [3.239, 7.946, 5.5], [8.392, 7.946, 5.5], [0.725, 3.735, 5.818], [5.878, 3.735, 5.818], [3.301, 3.53, 5.82], [8.454, 3.53, 5.82], [1.899, 1.503, 6.955], [7.052, 1.503, 6.955], [1.894, 6.382, 6.636], [7.047, 6.382, 6.636], [1.949, 10.889, 6.901], [7.102, 10.889, 6.901], [4.474, 5.761, 6.955], [9.627, 5.761, 6.955], [4.47, 0.881, 6.636], [9.623, 0.881, 6.636], [4.525, 10.902, 6.9], [9.678, 10.902, 6.9], [3.26, 8.751, 8.207], [8.413, 8.751, 8.207], [0.684, 13.039, 8.206], [5.837, 13.039, 8.206], [3.286, 13.832, 8.241], [8.439, 13.832, 8.241], [0.71, 7.957, 8.241], [5.863, 7.957, 8.241], [3.227, 3.634, 8.236], [8.38, 3.634, 8.236], [0.65, 3.629, 8.235], [5.803, 3.629, 8.235], [4.534, 1.532, 9.508], [9.687, 1.532, 9.508], [1.958, 5.732, 9.508], [7.11, 5.732, 9.508], [4.534, 6.486, 9.508], [9.687, 6.486, 9.508], [1.958, 0.777, 9.508], [7.11, 0.777, 9.508], [4.534, 10.891, 9.508], [9.687, 10.891, 9.508], [1.958, 10.899, 9.508], [7.11, 10.899, 9.508], [0.643, 8.766, 10.839], [5.796, 8.759, 10.856], [3.218, 13.028, 10.857], [8.37, 13.028, 10.828], [0.619, 13.812, 10.772], [5.768, 13.809, 10.757], [3.196, 7.989, 10.767], [8.343, 7.976, 10.75], [0.676, 3.624, 10.813], [5.826, 3.628, 10.797], [3.252, 3.639, 10.819], [8.408, 3.638, 10.791], [1.992, 1.52, 12.033], [7.14, 1.522, 12.023], [4.566, 5.744, 12.037], [9.725, 5.749, 12.027], [1.996, 6.412, 12.269], [7.154, 6.368, 12.277], [4.568, 0.857, 12.268], [9.728, 0.894, 12.283], [1.953, 10.894, 12.167], [7.118, 10.898, 12.144], [4.532, 10.901, 12.16], [9.679, 10.908, 12.141], [3.247, 8.702, 13.218], [8.401, 8.702, 13.172], [3.206, 14.0, 13.628], [8.356, 13.951, 13.51], [3.242, 3.712, 13.309], [8.358, 3.733, 13.241], [0.658, 13.095, 13.225], [5.825, 13.081, 13.2], [0.62, 7.839, 13.553], [5.804, 7.764, 13.624], [0.598, 3.545, 13.284], [5.84, 3.552, 13.254], [11.638, 13.665, 16.455], [8.28, 12.555, 15.98], [13.803, 11.582, 15.252], [12.403, 16.594, 15.413], [8.966, 16.288, 15.308], [15.685, 15.782, 15.238], [11.8, 20.135, 15.239], [8.195, 20.546, 15.264], [15.2, 19.542, 15.545], [10.787, 10.16, 15.268], [6.322, 24.696, 15.172], [14.396, 22.613, 16.401], [13.657, 13.186, 19.015], [9.971, 11.722, 18.935], [6.433, 10.633, 18.758], [13.516, 16.742, 18.774], [9.998, 15.476, 18.879], [6.621, 14.301, 18.672], [13.352, 20.305, 18.854], [10.019, 18.98, 18.547], [6.623, 17.901, 18.552], [13.164, 24.255, 18.888], [9.924, 22.616, 18.399], [6.548, 21.476, 18.782], [11.643, 14.221, 21.764], [8.208, 13.01, 21.764], [15.079, 11.8, 21.764], [11.643, 17.853, 21.764], [8.208, 16.642, 21.764], [15.079, 15.431, 21.764], [11.643, 21.484, 21.764], [8.208, 20.274, 21.764], [15.079, 19.063, 21.764], [11.643, 10.589, 21.764], [8.208, 23.905, 21.764], [15.079, 22.695, 21.764], [13.361, 13.01, 24.74], [9.926, 11.8, 24.74], [6.49, 10.589, 24.74], [13.361, 16.642, 24.74], [9.926, 15.431, 24.74], [6.49, 14.221, 24.74], [13.361, 20.274, 24.74], [9.926, 19.063, 24.74], [6.49, 17.852, 24.74], [13.361, 23.905, 24.74], [9.926, 22.695, 24.74], [6.49, 21.484, 24.74]]}, "structure_relaxed_by_DFT": {"cell_angstrom": [[10.306, 0.0, 0.0], [0.0, 14.527, 0.0], [0.0, 0.0, 30.24]], "elements": ["Hf", "Hf", "Hf", "Hf", "Si", "Si", "Si", "Si", "Si", "Si", "Si", "Si", "Hf", "Hf", "Si", "Si", "Si", "Si", "Hf", "Hf", "Si", "Si", "Si", "Si", "Hf", "Hf", "Hf", "Hf", "Si", "Si", "Si", "Si", "Si", "Si", "Si", "Si", "Hf", "Hf", "Hf", "Hf", "Si", "Si", "Si", "Si", "Si", "Si", "Si", "Si", "Hf", "Hf", "Hf", "Hf", "Si", "Si", "Si", "Si", "Si", "Si", "Si", "Si", "Hf", "Hf", "Hf", "Hf", "Si", "Si", "Si", "Si", "Si", "Si", "Si", "Si", "Hf", "Hf", "Si", "Si", "Si", "Si", "Hf", "Hf", "Si", "Si", "Si", "Si", "Na", "Na", "Na", "Na", "Na", "Na", "Na", "Na", "Na", "Na", "Na", "Na", "Na", "Na", "Na", "Na", "Na", "Na", "Na", "Na", "Na", "Na", "Na", "Na", "Na", "Na", "Na", "Na", "Na", "Na", "Na", "Na", "Na", "Na", "Na", "Na", "Na", "Na", "Na", "Na", "Na", "Na", "Na", "Na", "Na", "Na", "Na", "Na"], "positions_angstrom": [[0.655, 8.735, 5.807], [5.808, 8.735, 5.807], [3.231, 13.056, 5.807], [8.384, 13.056, 5.807], [0.662, 13.846, 5.5], [5.815, 13.846, 5.5], [3.239, 7.946, 5.5], [8.392, 7.946, 5.5], [0.725, 3.735, 5.818], [5.878, 3.735, 5.818], [3.301, 3.53, 5.82], [8.454, 3.53, 5.82], [1.899, 1.503, 6.955], [7.052, 1.503, 6.955], [1.894, 6.382, 6.636], [7.047, 6.382, 6.636], [1.949, 10.889, 6.901], [7.102, 10.889, 6.901], [4.474, 5.761, 6.955], [9.627, 5.761, 6.955], [4.47, 0.881, 6.636], [9.623, 0.881, 6.636], [4.525, 10.902, 6.9], [9.678, 10.902, 6.9], [3.26, 8.751, 8.207], [8.413, 8.751, 8.207], [0.684, 13.039, 8.206], [5.837, 13.039, 8.206], [3.286, 13.832, 8.241], [8.439, 13.832, 8.241], [0.71, 7.957, 8.241], [5.863, 7.957, 8.241], [3.227, 3.634, 8.236], [8.38, 3.634, 8.236], [0.65, 3.629, 8.235], [5.803, 3.629, 8.235], [4.534, 1.532, 9.508], [9.687, 1.532, 9.508], [1.958, 5.732, 9.508], [7.11, 5.732, 9.508], [4.534, 6.486, 9.508], [9.687, 6.486, 9.508], [1.958, 0.777, 9.508], [7.11, 0.777, 9.508], [4.534, 10.891, 9.508], [9.687, 10.891, 9.508], [1.958, 10.899, 9.508], [7.11, 10.899, 9.508], [0.653, 8.76, 10.84], [5.807, 8.757, 10.862], [3.23, 13.033, 10.864], [8.382, 13.032, 10.836], [0.631, 13.812, 10.77], [5.781, 13.808, 10.758], [3.209, 7.982, 10.764], [8.355, 7.973, 10.753], [0.678, 3.628, 10.811], [5.826, 3.632, 10.794], [3.252, 3.635, 10.819], [8.407, 3.634, 10.778], [2.002, 1.523, 12.049], [7.155, 1.518, 12.028], [4.58, 5.741, 12.053], [9.736, 5.748, 12.034], [2.014, 6.422, 12.262], [7.173, 6.407, 12.267], [4.59, 0.838, 12.263], [9.746, 0.859, 12.271], [1.96, 10.886, 12.155], [7.124, 10.893, 12.134], [4.54, 10.902, 12.154], [9.69, 10.908, 12.136], [3.261, 8.709, 13.207], [8.421, 8.719, 13.175], [3.212, 13.983, 13.604], [8.366, 13.934, 13.5], [3.24, 3.711, 13.326], [8.349, 3.733, 13.229], [0.67, 13.077, 13.217], [5.84, 13.072, 13.196], [0.634, 7.862, 13.525], [5.809, 7.801, 13.6], [0.576, 3.537, 13.306], [5.842, 3.55, 13.265], [11.681, 13.709, 16.417], [8.378, 12.544, 15.97], [13.768, 11.554, 15.179], [12.397, 16.668, 15.458], [9.0, 16.3, 15.305], [15.663, 15.765, 15.221], [11.84, 20.169, 15.232], [8.142, 20.54, 15.234], [15.175, 19.439, 15.598], [10.833, 10.161, 15.257], [6.309, 24.751, 15.114], [14.524, 22.581, 16.329], [13.65, 13.142, 18.987], [10.032, 11.752, 18.954], [6.466, 10.623, 18.747], [13.494, 16.754, 18.782], [10.002, 15.47, 18.889], [6.605, 14.3, 18.656], [13.359, 20.351, 18.854], [10.024, 18.988, 18.535], [6.61, 17.898, 18.55], [13.205, 24.161, 18.88], [9.891, 22.651, 18.349], [6.561, 21.475, 18.794], [11.646, 14.222, 21.738], [8.211, 13.012, 21.738], [15.082, 11.801, 21.738], [11.646, 17.854, 21.738], [8.211, 16.643, 21.738], [15.082, 15.433, 21.738], [11.646, 21.486, 21.738], [8.211, 20.275, 21.738], [15.082, 19.064, 21.738], [11.646, 10.591, 21.738], [8.211, 23.907, 21.738], [15.082, 22.696, 21.738], [13.364, 13.012, 24.714], [9.929, 11.801, 24.714], [6.494, 10.591, 24.714], [13.364, 16.643, 24.714], [9.929, 15.433, 24.714], [6.494, 14.222, 24.714], [13.364, 20.275, 24.714], [9.929, 19.064, 24.714], [6.494, 17.854, 24.714], [13.364, 23.907, 24.714], [9.929, 22.696, 24.714], [6.494, 21.486, 24.714]]}, "work_of_adhesion_is_capped": "The calculated work to part is larger than the metal's own work of cohesion, so the work of adhesion is the latter. The work to part is the interface's, and a margin of under about 0.1 J/m² doesn't settle which would break first.", "notes_on_the_results": {"warnings": ["The first layer's atoms have moved sideways against one another by 1.0 Å in rms, so that layer has turned or rearranged under the rest of the film, and the results are for that structure. In PET-MAD this placing takes 0.95 J/m² to part, against a median of 0.94 for all 16.", "By PET-MAD's energies of known phases, these two would react, by 0.03 eV an atom. This is their contact before any new phase has grown."]}, "run_times": ["search of a film's placings with PET-MAD (132 atoms): 137 s on 16 vCPUs (AMD EPYC).", "r²SCAN+rVV10 relaxation of a slab, 5 runs (48 to 132 atoms): 20 to 332 s each on 16 vCPUs (AMD EPYC, Intel Xeon)."]}